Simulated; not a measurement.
{"formula": "NaCo2O4", "space_group": "Pmmn", "property": "magnetic ground state among collinear orders", "method": {"name": "r²SCAN+U (U = 2.3 eV on Co)", "program": "dft", "known_error": "On oxides and halides with a U in our tests, it told rightly whether a magnet has a net moment or is an antiferromagnet in 158 of 184, missed measured ordered moments by 0.3 μB on average, and gave an order to 10 of 11 that really have none. Its competing phases and elements may have used one too. Put on one zero, their energies agreed within 0.13 meV per atom in nine of ten, but about one magnetic run in fifty ended in another state."}, "notes": ["The moments are spins alone, and a site's is that within a sphere whose radius is about 0.4 of its atom's shortest bond.", "A label such as Co1 counts that element's sites, in the structure's order.", "In our tests on oxides, the gap in r²SCAN with a U missed measured ones by 0.5 eV on average, and was about as often too wide as too narrow."], "caution": "Some of these results are doubtful; see the notes after them.", "structure": {"origin_choice": 2, "cell": {"a": 5.625, "b": 11.051, "c": 4.845}, "sites": [["Na", "2a", 0.25, 0.25, 0.1551], ["Na", "2b", 0.25, 0.75, 0.4821], ["Co", "4c", 0, 0, 0], ["Co", "4e", 0.25, 0.0026, 0.5015], ["O", "4e", 0.25, 0.0882, 0.8401], ["O", "4e", 0.25, 0.5857, 0.1667], ["O", "8g", 0.0014, 0.5892, 0.6708]], "relaxed_in": "r²SCAN+U (U = 2.3 eV on Co)", "starting_structure": "a calculated one from the Materials Project"}, "values": {"magnetic_order": "antiferromagnetic", "kind_of_order_is_decided_in_this_method": true, "net_moment_μB_per_formula_unit": 0.0, "site_moments_μB": {"Co1": [1.05, -1.05]}, "list_of_orders": [{"order": "the ground state's order (spins opposed in all of the Co1–Co1 pairs at 2.81 Å, all at 4.85 Å and all at 5.53 Å)", "energy_meV_per_magnetic_atom": -17.5}, {"order": "spins opposed in all of the Co1–Co1 pairs at 2.81 Å, all at 4.85 Å and half at 5.53 Å", "energy_meV_per_magnetic_atom": -17.4}, {"order": "spins opposed in all of the Co1–Co1 pairs at 2.81 Å, all at 4.85 Å and none at 5.53 Å", "energy_meV_per_magnetic_atom": -17.3}, {"order": "spins opposed in all of the Co1–Co1 pairs at 2.81 Å, none at 4.85 Å and all at 5.53 Å", "energy_meV_per_magnetic_atom": -9.1}, {"order": "parallel spins", "energy_meV_per_magnetic_atom": 0}]}, "measured": ["The measured magnetic order is antiferromagnetic, down to 30 K, by sodium NMR, on a powder (Pedrini et al., arXiv:cond-mat/0508091, 2005).", "A real order can be non-collinear, or repeat over a longer distance than any of the few arrangements that are calculated."], "ground_state": {"method": "r²SCAN+U", "program": "dft", "energy_above_hull_meV_per_atom": 0}, "notes_on_the_results": {"notes": ["By their coarse meshes of k-points, the list's energies can be several meV off.", "Spins are opposed in all of the Co1–Co1 pairs at 2.81 Å.", "This is the lowest state found from 28 collinear starts. The list's distances and energies, per magnetic atom, are from rougher runs with fewer k-points, on the structure relaxed from parallel spins. With the two compared states relaxed and with the full k-points, this state lies 18.0 meV per magnetic atom below parallel spins. The list leaves out further states, from −8.9 up. The atoms that count as magnetic here are half of the Co.", "The electrons with a U may settle in several states, and this is the lowest that a search found in this cell. A run that starts from free atoms' orbitals, with high parallel spins, ends instead in a metal with moments of 2.8 μB. That lies 340 meV per atom above the lowest state that a search of the orbitals finds, with both on a starting guess that a learned potential had relaxed and DFT hadn't."]}}